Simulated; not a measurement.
{"series": "Loss of OMe from B(OMe)ₙMe₃₋ₙ as a radical, in the gas", "what_changes": "the number of OMe ligands, n", "about": "These values are gathered from the members' own records, and the series may have further members that aren't given here. A pair of members is compared in the methods that have both. The methods disagree on it if two put it in opposite orders, each by more than any stated margin, and it's otherwise too close to tell if one is within that margin. Signs are counted likewise. A percentage is null where the mean size is within the margin. Agreement between methods doesn't show that they're right.", "quantities": [{"quantity": "the reaction's enthalpy at 298 K, in kJ/mol", "methods_and_checks": ["Single points, in Gaussian bases, on PBE0-D3(BJ) structures, with shared vibrational and spin–orbit terms. CCSD(T) is in a triple-zeta basis, with MP2's correction to quadruple zeta. A member may never have been made. The check that follows covers only the members that are marked as within it. On 36 measured main-group bond enthalpies (nearly all to H, halogens or alkyls, and none of them to Ga or In), ωB97M-V is off by a mean of 10 kJ/mol (3.1%), and passes the marks that were set beforehand."], "members": [{"member": "BMe2(OMe)", "ωB97M-V": 570.2, "PBE0-D3(BJ)": 543.8, "r²SCAN-D4": 532.3, "ωB97M(2)": 574.2, "CCSD(T)": 574.5}, {"member": "BMe(OMe)2", "ωB97M-V": 560.9, "PBE0-D3(BJ)": 533.4, "r²SCAN-D4": 524.1, "ωB97M(2)": 562.0, "CCSD(T)": 563.0}, {"member": "B(OMe)3", "ωB97M-V": 564.3, "PBE0-D3(BJ)": 534.5, "r²SCAN-D4": 526.1, "ωB97M(2)": 564.0, "CCSD(T)": 566.4}], "agreement": {"margin": 4.0, "all methods": {"on_each_member's_sign": {"agree": 3, "disagree": 0}, "on_each_pair's_order": {"agree": 2, "disagree": 0, "too_close_to_tell": 1}}, "PBE0-D3(BJ) against ωB97M-V": {"on_each_member's_sign": {"agree": 3, "disagree": 0}, "on_each_pair's_order": {"agree": 2, "disagree": 0, "too_close_to_tell": 1}, "mean_difference": -27.9, "mean_absolute_difference_as_percent_of_the_mean_size": 4.9, "mean_absolute_difference_in_changes_between_members_as_percent_of_their_mean_size": 36.6}, "r²SCAN-D4 against ωB97M-V": {"on_each_member's_sign": {"agree": 3, "disagree": 0}, "on_each_pair's_order": {"agree": 2, "disagree": 0, "too_close_to_tell": 1}, "mean_difference": -37.6, "mean_absolute_difference_as_percent_of_the_mean_size": 6.7, "mean_absolute_difference_in_changes_between_members_as_percent_of_their_mean_size": 15.1}, "ωB97M(2) against ωB97M-V": {"on_each_member's_sign": {"agree": 3, "disagree": 0}, "on_each_pair's_order": {"agree": 2, "disagree": 0, "too_close_to_tell": 1}, "mean_difference": 1.6, "mean_absolute_difference_as_percent_of_the_mean_size": 0.3, "mean_absolute_difference_in_changes_between_members_as_percent_of_their_mean_size": 46.2}, "CCSD(T) against ωB97M-V": {"on_each_member's_sign": {"agree": 3, "disagree": 0}, "on_each_pair's_order": {"agree": 2, "disagree": 0, "too_close_to_tell": 1}, "mean_difference": 2.83, "mean_absolute_difference_as_percent_of_the_mean_size": 0.5, "mean_absolute_difference_in_changes_between_members_as_percent_of_their_mean_size": 23.7}}}, {"quantity": "the length of the bond that breaks, in Å", "methods_and_checks": ["Relaxed in PBE0-D3(BJ), in the DFT code. On 33 measured gas-phase bond lengths, PBE0-D3(BJ) is off by a mean of 0.009 Å (0.5%), and passes the marks that were set beforehand."], "members": [{"member": "BMe2(OMe)", "PBE0-D3(BJ)": 1.361}, {"member": "BMe(OMe)2", "PBE0-D3(BJ)": 1.367}, {"member": "B(OMe)3", "PBE0-D3(BJ)": 1.363}]}]}